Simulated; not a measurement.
{"material": "amorphous Si₀.₈P₀.₂O₂.₁ on 4H-SiC", "family": "amorphous insulators on GaN and silicon carbide", "design": {"channel": "4H-SiC", "host": "Si", "guest": "P", "share": 0.2, "nitrogen": 0}, "what": "one periodic stack of amorphous Si₀.₈P₀.₂O₂.₁ and 4H-SiC(0001), with two interfaces", "formula": "C120H24O75P6Si144", "method": "Quenched from the melt with the learned potential PET-MAD, and partly relaxed in r²SCAN with the channel's inner planes held. The barriers use this stack's line-up, HSE06 edges for the channel, and dielectric-dependent PBE0 edges for the vibrating glass. The channel is two mirrored halves, whose backs are capped with hydrogen and face each other across a gap.", "check_against_measurements": {"summary": "Barriers for holes were compared with 18 photoemission values from three groups, mostly of simple oxides on GaN. A change of insulator within one group's values was 0.63 eV off, against 1.03 eV for predicting no change, but among the metal oxides alone it was hardly better than predicting no change. Barriers for electrons failed the same check (1.6 eV off, no better than no change), and oxynitrides, the interface's own dipole and the other properties are unchecked.", "properties": {"barrier for holes": {"bar": "missed, with an error in a change of 0.63 eV, where 0.5 was allowed and predicting no change gives 1.03", "least_change_taken_as_resolved": "0.65 eV"}}, "failed": {"barrier for electrons": "an error in a change of 1.63 eV, against a bar of 0.50 and 1.60 for predicting no change"}}, "known_limit": "Against 12 measured cases on GaN and SiC, ten of this method's conduction edges were within about 0.8 eV, as often high as low. MgO's was about 3 eV too low, and that of an oxide of Al and Ti 1.5 eV too high. So a change in the barrier for electrons between insulators was no better than predicting none.", "caveats": ["By our own rule, a cell is partly crystallised if its cations' strongest Bragg peak is over half a perfect crystal's. Glassy ones have 0.15 to 0.4 of it, and some lie between.", "The hybrid's gaps of these glasses can miss those of real films by about 2 eV either way. Silica's is 9.9 eV against a measured 8.9 (Afanas'ev and Stesmans, 2000), and MgO's barriers on GaN are 2.3 eV for holes and 0.1 for electrons, against a measured 1.2 and 2.8 (Supardan and colleagues, 2019)."], "against_photoemission": "This very pair wasn't compared. In the check's SiO₂ on 4H-SiC, the insulator's conduction edge over the channel's valence edge is 0.13 eV above one group's measured value, and the barrier for holes is 0.88 eV above one group's measured value. This design may miss by another amount.", "quench_ps": 13.8, "partly_crystallised": false, "strongest_bragg_peak_of_the_cations": 0.282, "barriers_ev": {"electrons": 3.528, "holes": 2.563}, "r2scan_gap_at_one_k_point_ev": 1.401, "largest_force_left_ev_angstrom": 0.035, "structure_from_learned_potential": {"lattice_angstrom": [[9.228, 5.328, 0.0], [-9.228, 5.328, 0.0], [0.0, 0.0, 43.177]], "sites_fractional": [["Si", 0.005, 0.5091, 0.635], ["Si", 0.1676, 0.8384, 0.6326], ["Si", 0.0051, 0.0024, 0.6329], ["Si", 0.1639, 0.3341, 0.6351], ["Si", 0.3377, 0.6725, 0.6354], ["Si", 0.3304, 0.1671, 0.6325], ["Si", 0.4943, 0.5079, 0.6354], ["Si", 0.6699, 0.8397, 0.6343], ["Si", 0.4953, 0.0022, 0.6369], ["Si", 0.6679, 0.3467, 0.6362], ["Si", 0.8342, 0.6683, 0.6334], ["Si", 0.8336, 0.1663, 0.6363], ["C", 0.1713, 0.6728, 0.6203], ["C", 0.3348, 0.003, 0.6188], ["C", 0.1666, 0.1708, 0.6188], ["C", 0.3285, 0.5023, 0.6199], ["C", 0.5024, 0.8395, 0.6206], ["C", 0.498, 0.3388, 0.6216], ["C", 0.6663, 0.6698, 0.6206], ["C", 0.8373, 0.0037, 0.62], ["C", 0.6657, 0.172, 0.6236], ["C", 0.8358, 0.5031, 0.6196], ["C", 0.9991, 0.8339, 0.6188], ["C", 0.9976, 0.336, 0.6216], ["Si", 0.1678, 0.6677, 0.5764], ["Si", 0.3341, 0.0002, 0.5758], ["Si", 0.1666, 0.1676, 0.5757], ["Si", 0.3323, 0.5002, 0.5764], ["Si", 0.5001, 0.8346, 0.5767], ["Si", 0.4997, 0.3346, 0.5768], ["Si", 0.6663, 0.6672, 0.5765], ["Si", 0.8341, 0.0007, 0.5763], ["Si", 0.6663, 0.1677, 0.5777], ["Si", 0.8338, 0.5, 0.5762], ["Si", 0.9995, 0.8331, 0.5756], ["Si", 0.9992, 0.3336, 0.577], ["C", 0.1667, 0.5, 0.5619], ["C", 0.3333, 0.8333, 0.5619], ["C", 0.1667, 1.0, 0.5619], ["C", 0.3333, 0.3333, 0.5619], ["C", 0.5, 0.6667, 0.5619], ["C", 0.5, 0.1667, 0.5619], ["C", 0.6667, 0.5, 0.5619], ["C", 0.8333, 0.8333, 0.5619], ["C", 0.6667, 1.0, 0.5619], ["C", 0.8333, 0.3333, 0.5619], ["C", 0.0, 0.6667, 0.5619], ["C", 0.0, 0.1667, 0.5619], ["Si", 0.1667, 0.5, 0.5181], ["Si", 0.3333, 0.8333, 0.5181], ["Si", 0.1667, 1.0, 0.5181], ["Si", 0.3333, 0.3333, 0.5181], ["Si", 0.5, 0.6667, 0.5181], ["Si", 0.5, 0.1667, 0.5181], ["Si", 0.6667, 0.5, 0.5181], ["Si", 0.8333, 0.8333, 0.5181], ["Si", 0.6667, 1.0, 0.5181], ["Si", 0.8333, 0.3333, 0.5181], ["Si", 0.0, 0.6667, 0.5181], ["Si", 0.0, 0.1667, 0.5181], ["C", 0.1667, 0.6667, 0.5035], ["C", 0.3333, 0.0, 0.5035], ["C", 0.1667, 0.1667, 0.5035], ["C", 0.3333, 0.5, 0.5035], ["C", 0.5, 0.8333, 0.5035], ["C", 0.5, 0.3333, 0.5035], ["C", 0.6667, 0.6667, 0.5035], ["C", 0.8333, 0.0, 0.5035], ["C", 0.6667, 0.1667, 0.5035], ["C", 0.8333, 0.5, 0.5035], ["C", 0.0, 0.8333, 0.5035], ["C", 0.0, 0.3333, 0.5035], ["Si", 0.1667, 0.6667, 0.4597], ["Si", 0.3333, 0.0, 0.4597], ["Si", 0.1667, 0.1667, 0.4597], ["Si", 0.3333, 0.5, 0.4597], ["Si", 0.5, 0.8333, 0.4597], ["Si", 0.5, 0.3333, 0.4597], ["Si", 0.6667, 0.6667, 0.4597], ["Si", 0.8333, 0.0, 0.4597], ["Si", 0.6667, 0.1667, 0.4597], ["Si", 0.8333, 0.5, 0.4597], ["Si", 0.0, 0.8333, 0.4597], ["Si", 0.0, 0.3333, 0.4597], ["C", 1.0, 0.5, 0.4453], ["C", 0.1667, 0.8333, 0.4453], ["C", 0.0, 0.0, 0.4453], ["C", 0.1667, 0.3333, 0.4453], ["C", 0.3333, 0.6667, 0.4453], ["C", 0.3333, 0.1667, 0.4453], ["C", 0.5, 0.5, 0.4453], ["C", 0.6667, 0.8333, 0.4453], ["C", 0.5, 1.0, 0.4453], ["C", 0.6667, 0.3333, 0.4453], ["C", 0.8333, 0.6667, 0.4453], ["C", 0.8333, 0.1667, 0.4453], ["Si", 1.0, 0.5, 0.4014], ["Si", 0.1667, 0.8333, 0.4014], ["Si", 0.0, 0.0, 0.4014], ["Si", 0.1667, 0.3333, 0.4014], ["Si", 0.3333, 0.6667, 0.4014], ["Si", 0.3333, 0.1667, 0.4014], ["Si", 0.5, 0.5, 0.4014], ["Si", 0.6667, 0.8333, 0.4014], ["Si", 0.5, 1.0, 0.4014], ["Si", 0.6667, 0.3333, 0.4014], ["Si", 0.8333, 0.6667, 0.4014], ["Si", 0.8333, 0.1667, 0.4014], ["C", 0.1667, 0.6667, 0.3868], ["C", 0.3333, 0.0, 0.3868], ["C", 0.1667, 0.1667, 0.3868], ["C", 0.3333, 0.5, 0.3868], ["C", 0.5, 0.8333, 0.3868], ["C", 0.5, 0.3333, 0.3868], ["C", 0.6667, 0.6667, 0.3868], ["C", 0.8333, 0.0, 0.3868], ["C", 0.6667, 0.1667, 0.3868], ["C", 0.8333, 0.5, 0.3868], ["C", 0.0, 0.8333, 0.3868], ["C", 0.0, 0.3333, 0.3868], ["H", 0.1667, 0.6667, 0.362], ["H", 0.3333, 0.0, 0.362], ["H", 0.1667, 0.1667, 0.362], ["H", 0.3333, 0.5, 0.362], ["H", 0.5, 0.8333, 0.362], ["H", 0.5, 0.3333, 0.362], ["H", 0.6667, 0.6667, 0.362], ["H", 0.8333, 0.0, 0.362], ["H", 0.6667, 0.1667, 0.362], ["H", 0.8333, 0.5, 0.362], ["H", 0.0, 0.8333, 0.362], ["H", 0.0, 0.3333, 0.362], ["Si", 0.9999, 0.4964, 0.9998], ["Si", 0.166, 0.835, 0.9994], ["Si", 0.9968, 0.0045, 0.0024], ["Si", 0.1661, 0.3329, 0.001], ["Si", 0.3267, 0.66, 0.9981], ["Si", 0.3379, 0.1668, 0.9999], ["Si", 0.4973, 0.4913, 0.9982], ["Si", 0.6561, 0.8217, 0.9984], ["Si", 0.5021, 0.9999, 0.0004], ["Si", 0.6681, 0.3291, 0.0014], ["Si", 0.8421, 0.6682, 0.9971], ["Si", 0.8305, 0.164, 0.0023], ["C", 0.1648, 0.6662, 0.0138], ["C", 0.3337, 0.9984, 0.0137], ["C", 0.1699, 0.1679, 0.0146], ["C", 0.3352, 0.4996, 0.0141], ["C", 0.494, 0.8277, 0.0131], ["C", 0.5021, 0.3318, 0.015], ["C", 0.6682, 0.6609, 0.0116], ["C", 0.8237, 0.9926, 0.0149], ["C", 0.6654, 0.164, 0.0169], ["C", 0.835, 0.5001, 0.0133], ["C", 0.0001, 0.8355, 0.0141], ["C", 0.999, 0.3307, 0.0155], ["Si", 0.1667, 0.6668, 0.0579], ["Si", 0.3334, 0.9997, 0.0581], ["Si", 0.1679, 0.1674, 0.0585], ["Si", 0.3341, 0.5004, 0.058], ["Si", 0.4987, 0.832, 0.0577], ["Si", 0.5003, 0.3333, 0.0585], ["Si", 0.6673, 0.6654, 0.0572], ["Si", 0.8305, 0.9979, 0.0586], ["Si", 0.6662, 0.1662, 0.0594], ["Si", 0.8338, 0.5005, 0.0579], ["Si", 0.9997, 0.8332, 0.0581], ["Si", 0.9999, 0.3332, 0.0588], ["C", 0.1667, 0.5, 0.0728], ["C", 0.3333, 0.8333, 0.0728], ["C", 0.1667, 1.0, 0.0728], ["C", 0.3333, 0.3333, 0.0728], ["C", 0.5, 0.6667, 0.0728], ["C", 0.5, 0.1667, 0.0728], ["C", 0.6667, 0.5, 0.0728], ["C", 0.8333, 0.8333, 0.0728], ["C", 0.6667, 1.0, 0.0728], ["C", 0.8333, 0.3333, 0.0728], ["C", 0.0, 0.6667, 0.0728], ["C", 0.0, 0.1667, 0.0728], ["Si", 0.1667, 0.5, 0.1166], ["Si", 0.3333, 0.8333, 0.1166], ["Si", 0.1667, 1.0, 0.1166], ["Si", 0.3333, 0.3333, 0.1166], ["Si", 0.5, 0.6667, 0.1166], ["Si", 0.5, 0.1667, 0.1166], ["Si", 0.6667, 0.5, 0.1166], ["Si", 0.8333, 0.8333, 0.1166], ["Si", 0.6667, 1.0, 0.1166], ["Si", 0.8333, 0.3333, 0.1166], ["Si", 0.0, 0.6667, 0.1166], ["Si", 0.0, 0.1667, 0.1166], ["C", 0.1667, 0.6667, 0.1312], ["C", 0.3333, 0.0, 0.1312], ["C", 0.1667, 0.1667, 0.1312], ["C", 0.3333, 0.5, 0.1312], ["C", 0.5, 0.8333, 0.1312], ["C", 0.5, 0.3333, 0.1312], ["C", 0.6667, 0.6667, 0.1312], ["C", 0.8333, 0.0, 0.1312], ["C", 0.6667, 0.1667, 0.1312], ["C", 0.8333, 0.5, 0.1312], ["C", 0.0, 0.8333, 0.1312], ["C", 0.0, 0.3333, 0.1312], ["Si", 0.1667, 0.6667, 0.175], ["Si", 0.3333, 0.0, 0.175], ["Si", 0.1667, 0.1667, 0.175], ["Si", 0.3333, 0.5, 0.175], ["Si", 0.5, 0.8333, 0.175], ["Si", 0.5, 0.3333, 0.175], ["Si", 0.6667, 0.6667, 0.175], ["Si", 0.8333, 0.0, 0.175], ["Si", 0.6667, 0.1667, 0.175], ["Si", 0.8333, 0.5, 0.175], ["Si", 0.0, 0.8333, 0.175], ["Si", 0.0, 0.3333, 0.175], ["C", 1.0, 0.5, 0.1894], ["C", 0.1667, 0.8333, 0.1894], ["C", 0.0, 0.0, 0.1894], ["C", 0.1667, 0.3333, 0.1894], ["C", 0.3333, 0.6667, 0.1894], ["C", 0.3333, 0.1667, 0.1894], ["C", 0.5, 0.5, 0.1894], ["C", 0.6667, 0.8333, 0.1894], ["C", 0.5, 1.0, 0.1894], ["C", 0.6667, 0.3333, 0.1894], ["C", 0.8333, 0.6667, 0.1894], ["C", 0.8333, 0.1667, 0.1894], ["Si", 1.0, 0.5, 0.2333], ["Si", 0.1667, 0.8333, 0.2333], ["Si", 0.0, 0.0, 0.2333], ["Si", 0.1667, 0.3333, 0.2333], ["Si", 0.3333, 0.6667, 0.2333], ["Si", 0.3333, 0.1667, 0.2333], ["Si", 0.5, 0.5, 0.2333], ["Si", 0.6667, 0.8333, 0.2333], ["Si", 0.5, 1.0, 0.2333], ["Si", 0.6667, 0.3333, 0.2333], ["Si", 0.8333, 0.6667, 0.2333], ["Si", 0.8333, 0.1667, 0.2333], ["C", 0.1667, 0.6667, 0.2479], ["C", 0.3333, 0.0, 0.2479], ["C", 0.1667, 0.1667, 0.2479], ["C", 0.3333, 0.5, 0.2479], ["C", 0.5, 0.8333, 0.2479], ["C", 0.5, 0.3333, 0.2479], ["C", 0.6667, 0.6667, 0.2479], ["C", 0.8333, 0.0, 0.2479], ["C", 0.6667, 0.1667, 0.2479], ["C", 0.8333, 0.5, 0.2479], ["C", 0.0, 0.8333, 0.2479], ["C", 0.0, 0.3333, 0.2479], ["H", 0.1667, 0.6667, 0.2726], ["H", 0.3333, 0.0, 0.2726], ["H", 0.1667, 0.1667, 0.2726], ["H", 0.3333, 0.5, 0.2726], ["H", 0.5, 0.8333, 0.2726], ["H", 0.5, 0.3333, 0.2726], ["H", 0.6667, 0.6667, 0.2726], ["H", 0.8333, 0.0, 0.2726], ["H", 0.6667, 0.1667, 0.2726], ["H", 0.8333, 0.5, 0.2726], ["H", 0.0, 0.8333, 0.2726], ["H", 0.0, 0.3333, 0.2726], ["O", 0.1593, 0.2808, 0.866], ["Si", 0.7523, 0.9937, 0.6961], ["O", 0.5087, 0.5635, 0.7732], ["O", 0.297, 0.6304, 0.9599], ["O", 0.1524, 0.3196, 0.6725], ["O", 0.4271, 0.7621, 0.8399], ["O", 0.6722, 0.3078, 0.9637], ["Si", 0.0058, 0.5255, 0.7094], ["O", 0.6701, 0.3903, 0.6733], ["O", 0.9848, 0.9035, 0.9218], ["O", 0.4819, 0.533, 0.672], ["O", 0.9967, 0.992, 0.766], ["O", 0.474, 0.995, 0.6747], ["O", 0.6455, 0.0152, 0.8614], ["Si", 0.1424, 0.3515, 0.7091], ["O", 0.356, 0.1568, 0.7646], ["O", 0.5239, 0.7234, 0.7238], ["Si", 0.0483, 0.2971, 0.8896], ["Si", 0.0678, 0.8516, 0.8738], ["O", 0.7483, 0.8065, 0.7614], ["O", 0.1249, 0.4489, 0.9098], ["O", 0.7139, 0.209, 0.798], ["Si", 0.7275, 0.6842, 0.8723], ["O", 0.4564, 0.3539, 0.8084], ["O", 0.9135, 0.1799, 0.7755], ["P", 0.228, 0.9172, 0.8119], ["O", 0.6834, 0.1613, 0.9133], ["O", 0.1818, 0.2445, 0.7903], ["O", 0.1588, 0.8495, 0.7802], ["O", 0.6658, 0.7751, 0.8541], ["O", 0.8394, 0.6574, 0.6712], ["O", 0.4018, 0.2574, 0.8639], ["O", 0.5543, 0.3413, 0.9143], ["O", 0.6171, 0.7833, 0.9613], ["O", 0.2753, 0.6966, 0.7816], ["P", 0.4648, 0.2618, 0.7389], ["O", 0.8637, 0.9742, 0.7179], ["O", 0.6501, 0.5142, 0.8652], ["O", 0.0337, 0.9995, 0.6708], ["O", 0.3641, 0.8892, 0.7347], ["P", 0.745, 0.5325, 0.6953], ["O", 0.5155, 0.7926, 0.9006], ["O", 0.5225, 0.1682, 0.7231], ["O", 0.1147, 0.658, 0.7309], ["Si", 0.0236, 0.7877, 0.9371], ["Si", 0.4117, 0.7987, 0.8042], ["O", 0.5957, 0.3734, 0.7584], ["Si", 0.3164, 0.2171, 0.7955], ["Si", 0.0541, 0.164, 0.7655], ["O", 0.1876, 0.0047, 0.7188], ["Si", 0.4263, 0.3169, 0.9382], ["O", 0.7415, 0.5766, 0.803], ["O", 0.3598, 0.1795, 0.9623], ["O", 0.3828, 0.9386, 0.8108], ["O", 0.5465, 0.8291, 0.7828], ["Si", 0.5625, 0.8389, 0.8642], ["O", 0.5289, 0.0211, 0.9626], ["O", 0.3552, 0.6803, 0.6731], ["P", 0.8683, 0.283, 0.7912], ["O", 0.0147, 0.1713, 0.9141], ["O", 0.2897, 0.2715, 0.9154], ["O", 0.1567, 0.0279, 0.8772], ["O", 0.8443, 0.497, 0.7152], ["O", 0.1586, 0.8421, 0.9612], ["O", 0.0274, 0.5404, 0.672], ["O", 0.0158, 0.4925, 0.9618], ["O", 0.1447, 0.8288, 0.8408], ["O", 0.1666, 0.8618, 0.6705], ["O", 0.0807, 0.7584, 0.9034], ["O", 0.2877, 0.4969, 0.7176], ["Si", 0.6738, 0.1655, 0.9496], ["O", 0.4807, 0.4612, 0.9603], ["O", 0.9857, 0.4304, 0.7962], ["O", 0.8987, 0.2638, 0.8725], ["O", 0.6782, 0.8565, 0.672], ["O", 0.6544, 0.5679, 0.7139], ["Si", 0.2258, 0.7733, 0.755], ["O", 0.7739, 0.959, 0.921], ["Si", 0.5742, 0.7229, 0.7595], ["Si", 0.5678, 0.3486, 0.8763], ["O", 0.0099, 0.3806, 0.7172], ["O", 0.3978, 0.3172, 0.7178], ["O", 0.9891, 0.0386, 0.9665], ["O", 0.1612, 0.3493, 0.9634], ["O", 0.656, 0.2721, 0.8636], ["Si", 0.6388, 0.7963, 0.924], ["O", 0.8163, 0.1679, 0.9645], ["O", 0.242, 0.066, 0.8165], ["O", 0.8808, 0.6809, 0.9591], ["O", 0.6887, 0.6882, 0.9093], ["Si", 0.2482, 0.2047, 0.8804], ["O", 0.1083, 0.2191, 0.7312], ["O", 0.8313, 0.1389, 0.6739], ["O", 0.9331, 0.7799, 0.7292], ["P", 0.1712, 0.0003, 0.6856], ["Si", 0.7221, 0.1761, 0.8769], ["Si", 0.9389, 0.0212, 0.9312], ["O", 0.8994, 0.7723, 0.865], ["Si", 0.4914, 0.0096, 0.7129], ["O", 0.6419, 0.0107, 0.7186], ["Si", 0.5941, 0.4803, 0.7873], ["Si", 0.1526, 0.4827, 0.9466], ["O", 0.3034, 0.1358, 0.6698], ["Si", 0.4244, 0.6083, 0.6973], ["P", 0.8879, 0.876, 0.7423]]}, "structure_after_r2scan": {"lattice_angstrom": [[9.228, 5.328, 0.0], [-9.228, 5.328, 0.0], [0.0, 0.0, 43.177]], "sites_fractional": [["Si", 0.0048, 0.5076, 0.635], ["Si", 0.1674, 0.8372, 0.6328], ["Si", 0.005, 0.0015, 0.633], ["Si", 0.1641, 0.3329, 0.635], ["Si", 0.3376, 0.671, 0.6355], ["Si", 0.3307, 0.1663, 0.6326], ["Si", 0.4946, 0.5064, 0.6354], ["Si", 0.6695, 0.8384, 0.6343], ["Si", 0.4955, 0.0013, 0.637], ["Si", 0.6681, 0.345, 0.6361], ["Si", 0.834, 0.6669, 0.6335], ["Si", 0.8334, 0.165, 0.6363], ["C", 0.1712, 0.6718, 0.6205], ["C", 0.3348, 0.0021, 0.6189], ["C", 0.1668, 0.1699, 0.6189], ["C", 0.3289, 0.5011, 0.62], ["C", 0.5022, 0.8385, 0.6208], ["C", 0.4983, 0.3377, 0.6216], ["C", 0.6665, 0.6689, 0.6207], ["C", 0.8371, 0.0026, 0.6201], ["C", 0.6659, 0.1711, 0.6237], ["C", 0.8359, 0.5022, 0.6197], ["C", 0.9988, 0.8329, 0.619], ["C", 0.9977, 0.335, 0.6217], ["Si", 0.1679, 0.6676, 0.5765], ["Si", 0.3341, 0.9999, 0.576], ["Si", 0.1666, 0.1675, 0.5758], ["Si", 0.3322, 0.4999, 0.5765], ["Si", 0.5, 0.8344, 0.5769], ["Si", 0.4996, 0.3342, 0.5769], ["Si", 0.6664, 0.667, 0.5766], ["Si", 0.8343, 0.0005, 0.5764], ["Si", 0.6664, 0.1675, 0.5777], ["Si", 0.8338, 0.4998, 0.5763], ["Si", 0.9994, 0.8329, 0.5758], ["Si", 0.9992, 0.3334, 0.5771], ["C", 0.1667, 0.5, 0.5619], ["C", 0.3333, 0.8333, 0.5619], ["C", 0.1667, 1.0, 0.5619], ["C", 0.3333, 0.3333, 0.5619], ["C", 0.5, 0.6667, 0.5619], ["C", 0.5, 0.1667, 0.5619], ["C", 0.6667, 0.5, 0.5619], ["C", 0.8333, 0.8333, 0.5619], ["C", 0.6667, 1.0, 0.5619], ["C", 0.8333, 0.3333, 0.5619], ["C", 0.0, 0.6667, 0.5619], ["C", 0.0, 0.1667, 0.5619], ["Si", 0.1667, 0.5, 0.5181], ["Si", 0.3333, 0.8333, 0.5181], ["Si", 0.1667, 1.0, 0.5181], ["Si", 0.3333, 0.3333, 0.5181], ["Si", 0.5, 0.6667, 0.5181], ["Si", 0.5, 0.1667, 0.5181], ["Si", 0.6667, 0.5, 0.5181], ["Si", 0.8333, 0.8333, 0.5181], ["Si", 0.6667, 1.0, 0.5181], ["Si", 0.8333, 0.3333, 0.5181], ["Si", 0.0, 0.6667, 0.5181], ["Si", 0.0, 0.1667, 0.5181], ["C", 0.1667, 0.6667, 0.5035], ["C", 0.3333, 0.0, 0.5035], ["C", 0.1667, 0.1667, 0.5035], ["C", 0.3333, 0.5, 0.5035], ["C", 0.5, 0.8333, 0.5035], ["C", 0.5, 0.3333, 0.5035], ["C", 0.6667, 0.6667, 0.5035], ["C", 0.8333, 0.0, 0.5035], ["C", 0.6667, 0.1667, 0.5035], ["C", 0.8333, 0.5, 0.5035], ["C", 0.0, 0.8333, 0.5035], ["C", 0.0, 0.3333, 0.5035], ["Si", 0.1667, 0.6667, 0.4597], ["Si", 0.3333, 0.0, 0.4597], ["Si", 0.1667, 0.1667, 0.4597], ["Si", 0.3333, 0.5, 0.4597], ["Si", 0.5, 0.8333, 0.4597], ["Si", 0.5, 0.3333, 0.4597], ["Si", 0.6667, 0.6667, 0.4597], ["Si", 0.8333, 0.0, 0.4597], ["Si", 0.6667, 0.1667, 0.4597], ["Si", 0.8333, 0.5, 0.4597], ["Si", 0.0, 0.8333, 0.4597], ["Si", 0.0, 0.3333, 0.4597], ["C", 1.0, 0.5, 0.4453], ["C", 0.1667, 0.8333, 0.4453], ["C", 0.0, 0.0, 0.4453], ["C", 0.1667, 0.3333, 0.4453], ["C", 0.3333, 0.6667, 0.4453], ["C", 0.3333, 0.1667, 0.4453], ["C", 0.5, 0.5, 0.4453], ["C", 0.6667, 0.8333, 0.4453], ["C", 0.5, 1.0, 0.4453], ["C", 0.6667, 0.3333, 0.4453], ["C", 0.8333, 0.6667, 0.4453], ["C", 0.8333, 0.1667, 0.4453], ["Si", 1.0, 0.5, 0.4014], ["Si", 0.1667, 0.8333, 0.4014], ["Si", 0.0, 0.0, 0.4014], ["Si", 0.1667, 0.3333, 0.4014], ["Si", 0.3333, 0.6667, 0.4014], ["Si", 0.3333, 0.1667, 0.4014], ["Si", 0.5, 0.5, 0.4014], ["Si", 0.6667, 0.8333, 0.4014], ["Si", 0.5, 1.0, 0.4014], ["Si", 0.6667, 0.3333, 0.4014], ["Si", 0.8333, 0.6667, 0.4014], ["Si", 0.8333, 0.1667, 0.4014], ["C", 0.1667, 0.6667, 0.3868], ["C", 0.3333, 0.0, 0.3868], ["C", 0.1667, 0.1667, 0.3868], ["C", 0.3333, 0.5, 0.3868], ["C", 0.5, 0.8333, 0.3868], ["C", 0.5, 0.3333, 0.3868], ["C", 0.6667, 0.6667, 0.3868], ["C", 0.8333, 0.0, 0.3868], ["C", 0.6667, 0.1667, 0.3868], ["C", 0.8333, 0.5, 0.3868], ["C", 0.0, 0.8333, 0.3868], ["C", 0.0, 0.3333, 0.3868], ["H", 0.1667, 0.6667, 0.362], ["H", 0.3333, 0.0, 0.362], ["H", 0.1667, 0.1667, 0.362], ["H", 0.3333, 0.5, 0.362], ["H", 0.5, 0.8333, 0.362], ["H", 0.5, 0.3333, 0.362], ["H", 0.6667, 0.6667, 0.362], ["H", 0.8333, 0.0, 0.362], ["H", 0.6667, 0.1667, 0.362], ["H", 0.8333, 0.5, 0.362], ["H", 0.0, 0.8333, 0.362], ["H", 0.0, 0.3333, 0.362], ["Si", 0.9999, 0.4954, 0.9999], ["Si", 0.1658, 0.8338, 0.9996], ["Si", 0.9966, 0.0029, 0.0024], ["Si", 0.1656, 0.3315, 0.001], ["Si", 0.3268, 0.6589, 0.9981], ["Si", 0.3374, 0.1654, 0.0001], ["Si", 0.4969, 0.49, 0.9982], ["Si", 0.6569, 0.8211, 0.9983], ["Si", 0.502, 0.9988, 0.0004], ["Si", 0.6679, 0.3279, 0.0013], ["Si", 0.8419, 0.667, 0.9973], ["Si", 0.8307, 0.1629, 0.0023], ["C", 0.1649, 0.6654, 0.0138], ["C", 0.3336, 0.9973, 0.0138], ["C", 0.1695, 0.1665, 0.0146], ["C", 0.3351, 0.4984, 0.0141], ["C", 0.4945, 0.8269, 0.0129], ["C", 0.5021, 0.3308, 0.015], ["C", 0.6679, 0.6599, 0.0116], ["C", 0.824, 0.9916, 0.015], ["C", 0.6655, 0.1631, 0.0169], ["C", 0.8347, 0.4987, 0.0132], ["C", 0.0, 0.8347, 0.0142], ["C", 0.9988, 0.3297, 0.0156], ["Si", 0.1666, 0.6666, 0.0578], ["Si", 0.3334, 0.9995, 0.058], ["Si", 0.1678, 0.1672, 0.0584], ["Si", 0.3342, 0.5001, 0.0579], ["Si", 0.4986, 0.8318, 0.0576], ["Si", 0.5004, 0.3331, 0.0584], ["Si", 0.6673, 0.6652, 0.057], ["Si", 0.8303, 0.9976, 0.0585], ["Si", 0.6662, 0.1659, 0.0593], ["Si", 0.8337, 0.5001, 0.0578], ["Si", 0.9996, 0.8332, 0.0581], ["Si", 0.9997, 0.3329, 0.0587], ["C", 0.1667, 0.5, 0.0728], ["C", 0.3333, 0.8333, 0.0728], ["C", 0.1667, 1.0, 0.0728], ["C", 0.3333, 0.3333, 0.0728], ["C", 0.5, 0.6667, 0.0728], ["C", 0.5, 0.1667, 0.0728], ["C", 0.6667, 0.5, 0.0728], ["C", 0.8333, 0.8333, 0.0728], ["C", 0.6667, 1.0, 0.0728], ["C", 0.8333, 0.3333, 0.0728], ["C", 0.0, 0.6667, 0.0728], ["C", 0.0, 0.1667, 0.0728], ["Si", 0.1667, 0.5, 0.1166], ["Si", 0.3333, 0.8333, 0.1166], ["Si", 0.1667, 1.0, 0.1166], ["Si", 0.3333, 0.3333, 0.1166], ["Si", 0.5, 0.6667, 0.1166], ["Si", 0.5, 0.1667, 0.1166], ["Si", 0.6667, 0.5, 0.1166], ["Si", 0.8333, 0.8333, 0.1166], ["Si", 0.6667, 1.0, 0.1166], ["Si", 0.8333, 0.3333, 0.1166], ["Si", 0.0, 0.6667, 0.1166], ["Si", 0.0, 0.1667, 0.1166], ["C", 0.1667, 0.6667, 0.1312], ["C", 0.3333, 0.0, 0.1312], ["C", 0.1667, 0.1667, 0.1312], ["C", 0.3333, 0.5, 0.1312], ["C", 0.5, 0.8333, 0.1312], ["C", 0.5, 0.3333, 0.1312], ["C", 0.6667, 0.6667, 0.1312], ["C", 0.8333, 0.0, 0.1312], ["C", 0.6667, 0.1667, 0.1312], ["C", 0.8333, 0.5, 0.1312], ["C", 0.0, 0.8333, 0.1312], ["C", 0.0, 0.3333, 0.1312], ["Si", 0.1667, 0.6667, 0.175], ["Si", 0.3333, 0.0, 0.175], ["Si", 0.1667, 0.1667, 0.175], ["Si", 0.3333, 0.5, 0.175], ["Si", 0.5, 0.8333, 0.175], ["Si", 0.5, 0.3333, 0.175], ["Si", 0.6667, 0.6667, 0.175], ["Si", 0.8333, 0.0, 0.175], ["Si", 0.6667, 0.1667, 0.175], ["Si", 0.8333, 0.5, 0.175], ["Si", 0.0, 0.8333, 0.175], ["Si", 0.0, 0.3333, 0.175], ["C", 1.0, 0.5, 0.1894], ["C", 0.1667, 0.8333, 0.1894], ["C", 0.0, 0.0, 0.1894], ["C", 0.1667, 0.3333, 0.1894], ["C", 0.3333, 0.6667, 0.1894], ["C", 0.3333, 0.1667, 0.1894], ["C", 0.5, 0.5, 0.1894], ["C", 0.6667, 0.8333, 0.1894], ["C", 0.5, 1.0, 0.1894], ["C", 0.6667, 0.3333, 0.1894], ["C", 0.8333, 0.6667, 0.1894], ["C", 0.8333, 0.1667, 0.1894], ["Si", 1.0, 0.5, 0.2333], ["Si", 0.1667, 0.8333, 0.2333], ["Si", 0.0, 0.0, 0.2333], ["Si", 0.1667, 0.3333, 0.2333], ["Si", 0.3333, 0.6667, 0.2333], ["Si", 0.3333, 0.1667, 0.2333], ["Si", 0.5, 0.5, 0.2333], ["Si", 0.6667, 0.8333, 0.2333], ["Si", 0.5, 1.0, 0.2333], ["Si", 0.6667, 0.3333, 0.2333], ["Si", 0.8333, 0.6667, 0.2333], ["Si", 0.8333, 0.1667, 0.2333], ["C", 0.1667, 0.6667, 0.2479], ["C", 0.3333, 0.0, 0.2479], ["C", 0.1667, 0.1667, 0.2479], ["C", 0.3333, 0.5, 0.2479], ["C", 0.5, 0.8333, 0.2479], ["C", 0.5, 0.3333, 0.2479], ["C", 0.6667, 0.6667, 0.2479], ["C", 0.8333, 0.0, 0.2479], ["C", 0.6667, 0.1667, 0.2479], ["C", 0.8333, 0.5, 0.2479], ["C", 0.0, 0.8333, 0.2479], ["C", 0.0, 0.3333, 0.2479], ["H", 0.1667, 0.6667, 0.2726], ["H", 0.3333, 0.0, 0.2726], ["H", 0.1667, 0.1667, 0.2726], ["H", 0.3333, 0.5, 0.2726], ["H", 0.5, 0.8333, 0.2726], ["H", 0.5, 0.3333, 0.2726], ["H", 0.6667, 0.6667, 0.2726], ["H", 0.8333, 0.0, 0.2726], ["H", 0.6667, 0.1667, 0.2726], ["H", 0.8333, 0.5, 0.2726], ["H", 0.0, 0.8333, 0.2726], ["H", 0.0, 0.3333, 0.2726], ["O", 0.1597, 0.2772, 0.8662], ["Si", 0.7524, 0.9915, 0.696], ["O", 0.5093, 0.5585, 0.7734], ["O", 0.2971, 0.6288, 0.96], ["O", 0.1528, 0.3171, 0.6725], ["O", 0.4273, 0.7571, 0.8397], ["O", 0.6727, 0.3059, 0.9637], ["Si", 0.0066, 0.5227, 0.7094], ["O", 0.6718, 0.3877, 0.6734], ["O", 0.9871, 0.9019, 0.922], ["O", 0.4828, 0.53, 0.6722], ["O", 0.9964, 0.9884, 0.7659], ["O", 0.4749, 0.9942, 0.6749], ["O", 0.6458, 0.0104, 0.8615], ["Si", 0.1427, 0.3483, 0.7089], ["O", 0.3606, 0.1525, 0.7651], ["O", 0.5237, 0.7188, 0.7239], ["Si", 0.0491, 0.2946, 0.8898], ["Si", 0.0682, 0.8472, 0.8737], ["O", 0.7493, 0.8005, 0.7611], ["O", 0.1261, 0.4469, 0.9098], ["O", 0.7205, 0.2063, 0.8003], ["Si", 0.7278, 0.6791, 0.8719], ["O", 0.4562, 0.3494, 0.809], ["O", 0.9181, 0.1795, 0.7761], ["P", 0.2295, 0.9128, 0.812], ["O", 0.6834, 0.1569, 0.9133], ["O", 0.1834, 0.2396, 0.7901], ["O", 0.1589, 0.8436, 0.7805], ["O", 0.6663, 0.7709, 0.8541], ["O", 0.8384, 0.655, 0.6715], ["O", 0.4011, 0.2509, 0.8642], ["O", 0.553, 0.3353, 0.9145], ["O", 0.6192, 0.7826, 0.9611], ["O", 0.2768, 0.6925, 0.7814], ["P", 0.4698, 0.2604, 0.7399], ["O", 0.8628, 0.9715, 0.718], ["O", 0.6479, 0.5084, 0.8658], ["O", 0.0346, 0.9993, 0.671], ["O", 0.3656, 0.8882, 0.7349], ["P", 0.7457, 0.5293, 0.6954], ["O", 0.5157, 0.7877, 0.9006], ["O", 0.5279, 0.1677, 0.7236], ["O", 0.1179, 0.6566, 0.7303], ["Si", 0.0244, 0.7853, 0.9373], ["Si", 0.4132, 0.7943, 0.804], ["O", 0.5998, 0.3709, 0.7597], ["Si", 0.3181, 0.2125, 0.7956], ["Si", 0.0556, 0.1608, 0.7652], ["O", 0.1889, 0.0045, 0.7189], ["Si", 0.4257, 0.3133, 0.9384], ["O", 0.739, 0.5753, 0.8053], ["O", 0.3594, 0.1767, 0.9625], ["O", 0.3842, 0.9341, 0.8108], ["O", 0.5485, 0.8247, 0.7829], ["Si", 0.5628, 0.8342, 0.8641], ["O", 0.5286, 0.0199, 0.9627], ["O", 0.3551, 0.6764, 0.6733], ["P", 0.8663, 0.2845, 0.7876], ["O", 0.016, 0.1698, 0.9144], ["O", 0.2894, 0.2677, 0.9154], ["O", 0.1555, 0.0235, 0.8771], ["O", 0.8456, 0.4947, 0.7154], ["O", 0.1591, 0.841, 0.9614], ["O", 0.0269, 0.5372, 0.672], ["O", 0.0163, 0.4911, 0.9618], ["O", 0.147, 0.8247, 0.841], ["O", 0.1667, 0.861, 0.6708], ["O", 0.0811, 0.7553, 0.9036], ["O", 0.2886, 0.4924, 0.7177], ["Si", 0.6735, 0.1633, 0.9495], ["O", 0.4797, 0.4578, 0.9603], ["O", 0.9718, 0.4376, 0.7843], ["O", 0.8992, 0.2603, 0.8728], ["O", 0.6779, 0.8544, 0.6721], ["O", 0.6542, 0.5621, 0.7144], ["Si", 0.2269, 0.7697, 0.7549], ["O", 0.7754, 0.9559, 0.9204], ["Si", 0.5751, 0.7173, 0.7596], ["Si", 0.567, 0.3429, 0.8766], ["O", 0.0104, 0.3775, 0.717], ["O", 0.4012, 0.315, 0.719], ["O", 0.9878, 0.0361, 0.9665], ["O", 0.1608, 0.348, 0.9635], ["O", 0.6552, 0.2667, 0.8639], ["Si", 0.6404, 0.7932, 0.9238], ["O", 0.8155, 0.1653, 0.9645], ["O", 0.2427, 0.0611, 0.8165], ["O", 0.8819, 0.6796, 0.9594], ["O", 0.6904, 0.6853, 0.9091], ["Si", 0.2477, 0.2002, 0.8806], ["O", 0.1085, 0.2156, 0.731], ["O", 0.831, 0.1369, 0.674], ["O", 0.9358, 0.7792, 0.7285], ["P", 0.172, 0.9998, 0.6857], ["Si", 0.7223, 0.1714, 0.8769], ["Si", 0.9397, 0.0187, 0.9311], ["O", 0.9, 0.7675, 0.865], ["Si", 0.4927, 0.008, 0.713], ["O", 0.6422, 0.0072, 0.7188], ["Si", 0.5962, 0.4783, 0.7886], ["Si", 0.153, 0.4813, 0.9467], ["O", 0.3042, 0.1353, 0.67], ["Si", 0.4246, 0.6046, 0.6973], ["P", 0.8886, 0.8731, 0.742]]}, "definitions": "The barrier for holes is the channel's valence edge less the insulator's, and that for electrons is the insulator's conduction edge less the channel's. By our own rule, the glass's valence edge passes over one filled level for every 20 anions, which in oxides usually puts it 0.2 to 0.7 eV under the highest, and with nitrogen can put it further. Its conduction edge passes over up to as many empty levels that are spread over fewer than ten atoms.", "run_times": ["r²SCAN and HSE06 on the channel's crystal (8 atoms): 8 s on 16 vCPUs (Intel Xeon).", "melt, quench and vibrations of the glass with PET-MAD, 6 runs (124 atoms): 1,257 to 6,115 s each on 4 vCPUs (AMD EPYC, Intel Xeon).", "r²SCAN relaxation of the glass in the DFT code, 6 runs (124 atoms): 129 to 330 s each on 16 vCPUs (AMD EPYC, Intel Xeon).", "levels of the glass in the DFT code, once with HSE06 and twice with dielectric-dependent PBE0, 6 runs (124 atoms): 301 to 378 s each on 16 vCPUs (AMD EPYC).", "melt and quench of the insulator on the channel with PET-MAD, 10 runs (273 atoms): 1,399 to 3,862 s each on 16 vCPUs (AMD EPYC, Intel Xeon).", "r²SCAN relaxation of the stack in the DFT code, 10 runs (369 atoms): 152 to 382 s each on 16 vCPUs (AMD EPYC, Intel Xeon)."]}